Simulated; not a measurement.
{"formula": "In8SnBi2", "space_group": "Immm", "property": "orbital make-up of the electronic states", "method": {"name": "r²SCAN, with Löwdin's projections of the states", "program": "our DFT code", "known_error": "In our tests on 61 crystals, our DFT code and VASP agreed within 0.05 eV on a centre and 1 point on a share nine times in ten, but another choice of orbitals often changes a share by 10 to 60% of itself, and typically moves a centre by 0.1 eV, or by 0.3 for an early metal's d and 0.7 for a metal's p."}, "notes": ["Our DFT code projects the states on free atoms' orbitals, made orthogonal by Löwdin's method, and our own script averages over energy, so counts and shares are approximate.", "A shell's centre is the mean energy of the middle 80% of its filled states, over all its element's atoms, and its marks are the means around their 10% and 90% points. Its count includes its share of the bonds, so a formally empty shell has one too.", "Energies are from the Fermi level, and states are counted down to −17 eV. A shell may have gaps between its marks, so its centre is a mean and needn't be a level. Weight in a distant band can pull a mark far out, and the centre too.", "Densities of states are of both spins, and are converged to about 5%, except beside narrow peaks and in dips. Those at the Fermi level are averaged over about 0.1 eV, so beside a steep edge they take in its tail.", "The rest of the states lies in shells that aren't named, such as most elements' outer s, or in no orbital, as between the atoms.", "These states are calculated without spin–orbit coupling, which would split Bi 6p, In 5p and Sn 5p.", "The remaining notes are on the crystal's structure and ground state.", "r²SCAN puts grey tin, the reference for Sn, about 0.1 eV per atom too far below white tin, the metal (against the real difference in Mehl et al., arXiv:2010.07168). So a metal's formation energy can be about 0.1 eV too high for each Sn atom, as our fit to measured intermetallics also finds, with a wide scatter. That changes its energy above the hull only where elemental Sn is a competing phase."], "caution": "The crystal's structure or ground state is in some doubt; see the notes after the results.", "structure": {"cell": {"a": 4.437, "b": 8.351, "c": 17.045}, "sites": [["In", "4g", 0, 0.3153, 0], ["In", "4i", 0, 0, 0.1276], ["In", "8l", 0, 0.1996, 0.3631], ["Sn", "2b", 0, 0.5, 0.5], ["Bi", "4j", 0.5, 0, 0.2593]], "relaxed_in": "r²SCAN", "starting_structure": "a calculated one from the Alexandria database"}, "values": {"filled_shells": {"In 5s": {"electrons_per_atom": 1.4, "centre_eV": -4.64, "lower_mark_eV": -7.9, "upper_mark_eV": -1.1}, "In 5p": {"electrons_per_atom": 1.7, "centre_eV": null, "lower_mark_eV": null, "upper_mark_eV": -0.6}, "Sn 5s": {"electrons_per_atom": 1.5, "centre_eV": -6.6, "lower_mark_eV": -9.5, "upper_mark_eV": -2.0}, "Sn 5p": {"electrons_per_atom": 2.3, "centre_eV": -3.27, "lower_mark_eV": -7.3, "upper_mark_eV": -0.5}, "Bi 6s": {"electrons_per_atom": 1.7, "centre_eV": -10.71, "lower_mark_eV": -11.8, "upper_mark_eV": -4.7}, "Bi 6p": {"electrons_per_atom": 3.1, "centre_eV": -2.69, "lower_mark_eV": -6.2, "upper_mark_eV": -0.6}}, "states_at_the_fermi_level_per_eV_per_atom": 0.39, "mean_states_per_eV_per_atom_in_ranges_from_the_fermi_level": {"−1.5 to 0 eV": 0.48, "−0.3 to 0 eV": 0.43, "0 to 0.3 eV": 0.4, "0 to 1.5 eV": 0.47}, "shares_at_the_fermi_level_percent": {"In 5p": 46, "In 5s": 22, "Bi 6p": 17, "Sn 5p": 10, "Bi 6s": 2, "Sn 5s": 1, "the rest": 2}, "states_at_the_fermi_level_per_eV_per_atom_of_its_element": {"In 5s": 0.12, "In 5p": 0.25, "Sn 5s": 0.057, "Sn 5p": 0.41, "Bi 6s": 0.038, "Bi 6p": 0.35}}, "ground_state": {"method": "r²SCAN", "program": "our DFT code", "energy_above_hull_meV_per_atom": 82, "magnetic_order": "none"}, "notes_on_the_results": {"notes": ["Part of In 5p lies far down, among the s bands, which pull its lower mark down to −9.2 eV, and can pull its centre too, which comes out at −3.46 eV, so neither is given as a value.", "Within 1.5 eV of the Fermi level the density of states, per eV and atom and averaged over about 0.1 eV, is highest (0.55) at +1.10 eV. Within 1.5 eV of the Fermi level it is lowest (0.39) at the Fermi level.", "The remaining notes are on the crystal's structure and ground state.", "The crystal's relaxation moved far from the starting structure."]}, "run_times": {"this_property": ["Our DFT code, r²SCAN single point with density of states (11 atoms, 8×8×8 k-mesh, 15×15×15 k-mesh for the density of states): 2.4 min on 16 vCPUs (Intel Xeon)."]}}